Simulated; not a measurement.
{"material": "amorphous Si₅₈C₄₂ at 2.481 g/cm³", "nominal_atomic_percent": {"C": 42.0, "Si": 58.0}, "how_its_cells_were_made": "Learned potentials (NEPs) cooled 6 melts of about 100 atoms (starting temperature 3400 to 3700 K) at 7.6 to 130 K/ps, at the stated density. Of several coolings of each, the amorphous one of lowest energy was annealed by the learned potential PET-MAD. The amorphous ones were 2 from NEP89 and 4 from the NEP fitted to PBEsol. VASP, in r²SCAN+rVV10 without spin, then relaxed each glass's atoms at 0 K. Springs hindered gas molecules from forming while it was hot. The density is an input. So fast a quench leaves far more dangling bonds than a real film has, and the composition may really crystallise or unmix.", "cell": "Number 3 of 6. One cell's values scatter about the glass's.", "atoms_in_the_cell": {"C": 42, "Si": 58}, "structure": {"method": "A learned potential's quench, last relaxed in r²SCAN+rVV10 by our DFT code.", "cubic_cell_side_angstrom": 11.261, "positions_angstrom": {"C": [[0.22, 2.28, 2.57], [10.29, 4.81, 0.82], [2.51, 10.4, 4.97], [5.5, 9.9, 4.11], [10.95, 8.72, 0.97], [4.68, 1.37, 5.32], [5.7, 6.61, 6.99], [6.06, 2.88, 3.26], [9.02, 1.99, 0.71], [10.6, 3.14, 7.14], [2.79, 6.94, 7.96], [0.94, 6.72, 2.9], [3.34, 7.43, 4.9], [5.44, 4.58, 9.07], [8.51, 5.41, 9.27], [0.14, 0.15, 6.74], [1.77, 2.37, 5.34], [0.18, 5.71, 8.99], [9.19, 9.15, 5.88], [6.05, 10.02, 6.92], [2.4, 3.67, 8.34], [0.77, 8.35, 6.66], [10.83, 3.0, 10.15], [7.78, 0.75, 5.12], [1.31, 5.3, 5.95], [9.63, 8.28, 8.75], [3.41, 3.22, 3.01], [11.23, 7.61, 0.22], [9.84, 6.19, 6.49], [10.51, 1.58, 3.74], [7.9, 2.48, 9.07], [4.8, 9.26, 6.93], [2.27, 5.33, 0.63], [4.82, 7.86, 9.86], [10.25, 0.03, 9.92], [8.62, 1.11, 6.23], [7.46, 4.15, 6.49], [7.15, 7.12, 7.31], [7.5, 3.02, 3.29], [2.86, 5.57, 10.69], [4.31, 4.4, 5.87], [6.68, 3.89, 0.35]], "Si": [[10.21, 4.8, 10.13], [10.21, 7.98, 6.93], [1.64, 8.37, 8.42], [6.79, 10.43, 8.69], [8.58, 2.69, 7.27], [9.61, 5.95, 4.63], [2.99, 0.94, 5.32], [8.07, 3.39, 1.43], [11.12, 7.52, 9.61], [6.27, 10.4, 0.56], [1.61, 3.11, 3.56], [8.61, 1.28, 3.55], [3.53, 4.91, 2.07], [7.75, 4.51, 4.53], [0.6, 5.28, 4.14], [2.52, 3.9, 6.39], [11.1, 5.03, 7.13], [4.91, 10.61, 2.45], [0.02, 8.42, 2.87], [2.83, 7.03, 3.06], [4.72, 6.0, 10.4], [10.68, 2.98, 0.89], [0.65, 2.7, 8.65], [8.31, 5.62, 7.3], [8.4, 0.29, 1.35], [9.62, 10.85, 6.65], [1.32, 10.07, 6.35], [3.92, 9.43, 10.64], [2.06, 5.49, 9.01], [9.17, 10.15, 8.84], [4.76, 6.2, 5.26], [5.35, 2.46, 0.02], [4.23, 3.09, 9.21], [6.81, 8.44, 3.95], [2.66, 10.43, 8.7], [0.57, 0.37, 8.68], [7.19, 4.16, 9.78], [5.67, 5.3, 1.19], [1.65, 10.1, 3.25], [4.75, 1.94, 2.25], [2.04, 6.99, 6.23], [4.5, 7.67, 8.01], [3.22, 9.11, 1.74], [4.72, 3.08, 4.54], [9.22, 8.37, 4.1], [4.02, 9.21, 5.16], [7.39, 8.6, 6.21], [11.21, 1.83, 5.74], [0.47, 5.99, 1.16], [6.02, 0.06, 5.35], [6.49, 8.67, 10.23], [6.27, 6.14, 3.45], [5.67, 4.71, 7.19], [0.21, 0.43, 2.45], [9.38, 1.81, 10.14], [8.05, 7.28, 9.13], [10.39, 10.54, 0.54], [6.26, 1.46, 9.23]]}}, "density": {"method": "It's an input.", "g_per_cm3": 2.48}, "pressure": {"method": "The static pressure at that density, in r²SCAN+rVV10 by our DFT code.", "known_error": "It was within 1.5 GPa of VASP's in 19 films. It depends on the quench, and isn't a prediction of a deposited film's stress.", "gpa": -8.2}, "thermal_conductivity": {"method": "Calculated by the harmonic theory of Allen and Feldman, in r²SCAN+rVV10 without spin, by our plane-wave PAW DFT code. That relaxed the cell's atoms again at its volume, to 0.003 eV/Å, and found its force constants by perturbation theory, at 500 eV and the k-point (¼, ¼, ¼). They were interpolated to 4×4×4 wavevectors. The long-ranged forces of the Born charges are left out in this cell, where the filled and empty levels at that k-point, which may be a defect's, lie within 0.5 eV, and the levels there are smeared by 0.05 eV. A mode's diffusivity sums its couplings to the others by the heat flux, and we gave that sum's delta function a Gaussian's standard deviation of 1.5 meV, which is four spacings of the lower half of the modes. The modes have Bose–Einstein statistics, and the structure is frozen at every temperature. Anharmonicity, the long free paths of sound waves, any electrons' heat and a film's interfaces are left out.", "known_error": "It failed its check, and can read far too low. For 17 films of silicon nitride, silicon and carbon at room temperature, it gave a median 0.7 of the measured value, and 0.4 to 1.0 for eight in ten. It told them apart no better than one constant does. Hydrogenated silicon came out at a third of the measured value, and a bulk diamond-like carbon at under a tenth. Three carbon films read 0.8 to 1.5 at room temperature, and 0.4 to 0.9 at 100 K.", "cautions": ["Some of these results are doubtful; see the notes after them."], "at_300_k_w_per_m_k": 0.984, "along_x_y_and_z_at_300_k_w_per_m_k": [1.03, 0.972, 0.95], "by_temperature_w_per_m_k": {"100 K": 0.446, "150 K": 0.673, "200 K": 0.823, "250 K": 0.92, "300 K": 0.984, "400 K": 1.06, "500 K": 1.1, "600 K": 1.12}, "notes_on_the_results": {"cautions": ["In this cell, halving or doubling the Gaussian changes the value at 100 K by 17%."]}}, "run_times": ["r²SCAN+rVV10 relaxation, perturbation theory and Allen–Feldman sums in our DFT code (100 atoms): 516 s on 16 vCPUs (AMD EPYC)."]}